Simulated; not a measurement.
{"film": "amorphous silicon oxycarbide with 9% C and no H", "guest": "Na", "method": "Plane-wave PAW DFT in our DFT code, at Γ, in fixed periodic cells with one added atom of the guest. Many starts were proposed by a learned potential, and r²SCAN found every structure here, with a cutoff of 330 eV, coarse grids and a held total spin. Energies are single points at those structures, with a free spin and the program's search for lower electronic states, in r²SCAN, r²SCAN+rVV10 and PBEsol at 570 eV, and in HSE06 and DD-PBE0 at 510 eV. (The cutoffs are smooth, and the program's warnings quote their upper ends, 10% higher.) Another method may prefer another site, spin or path than r²SCAN's. DD-PBE0 is PBE0 with 1/ε∞ of exact exchange, here 0.39. A full shell with a wide gap was tested for a magnetic state only in r²SCAN. There is no spin–orbit coupling, and no thermal or zero-point term. A cell's highest filled and lowest empty Kohn–Sham levels are given where they lie at the guest, shifted for its images, which can put them outside the gap.", "cells": "The film is modelled by 5 periodic cells, with no surface, which were chosen from 12 for a low energy and a wide gap. Each was built from chosen groups, with no dangling bond, by Wooten, Winer and Weaire's bond switching on our own rough springs, at a chosen 2.3 g/cm³, so its chemistry is assumed, and a deposited film has more defects. The learned potential PET-MAD-S 1.6 then relaxed each, with or without a brief anneal, and kept whichever of 50 or more local disturbances lowered it, and r²SCAN+rVV10 relaxed it to zero stress. This record uses 3 of them.", "check_against_measurements": "We found no measured energy of solution or charge level to check these against. Ten ions' bonds in silica, two silicate glasses and As₂Se₃ were a mean of 3.7% from those in X-ray absorption, and mostly too long, which missed our mark of 3%. The measured ions have compensating charges nearby, which these lack, and six are in a glass of another composition.", "known_errors": "Cells scatter by a median 0.14 eV, and in 10 trials another seed's first search moved the stablest energy by a mean of 0.15 eV (each about 6% of a typical one), and at worst by 0.65 eV. In cells four times as large, 9 energies at charge +1 moved by a mean of 0.02 eV (about 1%), 16 at +2 by 0.10 eV (2%), and 10 at higher charges by 0.25 eV (5%), and at worst by 0.53 eV. About a tenth of charged sites have a potential that is centred away from the guest, and can be further off. VASP's r²SCAN, at the same structures, differed from 21 energies of solution by a mean of 0.04 eV (1.5%). A search twice as hard found a site over 0.1 eV lower for 16 of 81 charges, and ended that much higher for 3. Real films have rarer and deeper sites, and other defects, than a few small cells do, and their density may differ.", "film_alone": {"atoms_in_a_cell": {"Si": 42, "C": 10, "O": 64}, "density_g_per_cm3": 2.38, "r²SCAN_permittivity_at_Γ_as_a_median_of_three_cells": {"static": 4.67, "optical": 2.57}, "gap_at_Γ_eV": {"r²SCAN": 5.34, "r²SCAN+rVV10": 5.29, "PBEsol": 4.69, "HSE06": 6.15, "DD-PBE0": 8.11}}, "definitions": "An energy of solution is that of moving one atom from its own crystal (bcc Na, relaxed in each semilocal method on a dense mesh), or from the vacuum, to the lowest site found in a cell. Any electrons go to or from the middle of that method's gap. A real contact sets another Fermi level, and each eV higher adds the charge × 1 eV, so a negative energy needn't mean that the metal dissolves. A charge is the whole cell's, and needn't be the guest's oxidation state. Its images are corrected by Kumagai and Oba's scheme. Charges from 0 to +1 were tried. A learned potential relaxed over 100 starts in a cell, in its voids and its bonds, and at each charge r²SCAN relaxed the lowest few and some others. The guest replaces no atom, so a slow reaction with the film could end lower. A charge has values only if r²SCAN leaves no loose electron, hole or spin in the film in at least half of the cells, though the film's own bonds may take up or give a pair of electrons. A level under 0 or over the gap lies in a band. Two of the film's atoms count as bonded up to 0.33 Å over their covalent radii's sum, unless both are Si, Ge, B or P and they share two or more N, O or C neighbours. A bond is listed as broken or made only if their distance also changes by over 0.5 Å, and a metal's contacts with metals, Si or Ge aren't listed.", "stablest_charge_at_mid-gap": {"r²SCAN": "+1", "r²SCAN+rVV10": "+1", "PBEsol": "+1", "HSE06": "+1", "DD-PBE0": "+1"}, "its_mean_energy_of_solution_eV": {"from_its_crystal": {"r²SCAN": -1.76, "r²SCAN+rVV10": -1.87, "PBEsol": -1.67}, "from_the_free_atom": {"r²SCAN": -2.83, "r²SCAN+rVV10": -3.0, "PBEsol": -2.82, "HSE06": -2.8, "DD-PBE0": -2.94}}, "references'_moments_μB": {"the_free_atom": 1.0}, "methods_agree_on": {"the_sign_from_its_crystal": true, "the_sign_from_the_free_atom": true}, "by_charge": {"+1": {"mean_from_its_crystal_eV": {"r²SCAN": -1.76, "r²SCAN+rVV10": -1.87, "PBEsol": -1.67}, "mean_from_the_free_atom_eV": {"r²SCAN": -2.83, "r²SCAN+rVV10": -3.0, "PBEsol": -2.82, "HSE06": -2.8, "DD-PBE0": -2.94}, "r²SCAN_lowest_sites": {"cell 1": {"from_its_crystal_eV": -1.88, "charge_correction_in_that_eV": 0.37, "film's_bonds_changed": "none", "neighbours_Å": "O 2.35, O 2.37, O 2.37, O 2.69, O 2.83, O 2.89", "guest's_Bader_charge_e": 0.92, "cell's_moment_μB": 0, "atoms_within_3.6_Å_of_the_guest_xyz": "O 2.03 -0.45 1.11; O 0.87 1.91 -1.09; O -2.07 -1.15 -0.10; O 1.10 -2.45 -0.03; O -1.39 0.19 -2.47; O 2.06 -0.20 -2.02; O -2.80 1.26 -0.55; Si 1.60 1.31 -2.43; Si 2.51 -1.96 0.63; Si -3.33 -0.14 0.12; Si -2.08 -2.72 -0.47; O -0.99 -2.89 -1.64; Si 0.52 -3.27 -1.32; Si -2.52 1.38 -2.14"}, "cell 2": {"from_its_crystal_eV": -1.56, "charge_correction_in_that_eV": 0.35, "film's_bonds_changed": "none", "neighbours_Å": "O 2.43, O 2.44, O 2.47, O 2.51, O 2.64", "guest's_Bader_charge_e": 0.92, "cell's_moment_μB": 0, "atoms_within_3.6_Å_of_the_guest_xyz": "O -0.66 -1.27 -1.96; O 1.95 -1.01 1.06; O 0.53 1.93 -1.45; O -0.29 -2.48 0.27; O 1.03 1.08 2.18; O 1.96 -1.74 -1.36; Si -0.66 -2.77 -1.31; Si 2.28 0.04 2.27; O -1.03 3.10 0.24; O -1.48 1.64 2.42; Si 2.91 -1.63 -0.07; Si 2.12 1.78 -1.92; O 2.87 1.77 -0.48; Si -0.19 1.12 3.27; Si -0.53 3.19 -1.32"}, "cell 3": {"from_its_crystal_eV": -1.83, "charge_correction_in_that_eV": 0.36, "film's_bonds_changed": "none", "neighbours_Å": "O 2.45, O 2.60, O 2.65, O 2.70, O 2.83", "guest's_Bader_charge_e": 0.93, "cell's_moment_μB": 0, "atoms_within_3.6_Å_of_the_guest_xyz": "O -0.10 0.82 -2.30; O -1.89 1.54 0.90; O -2.00 -0.99 -1.41; O 2.04 1.23 -1.27; O 2.09 1.39 1.30; O -0.68 2.76 -0.74; O -0.73 -1.11 2.89; Si 2.44 2.23 -0.05; Si -2.22 2.43 -0.45; O 2.49 -1.28 -1.82; Si 1.43 1.19 -2.79; O 0.12 -2.04 -2.68; Si -1.40 -1.50 -2.89"}}}}, "charges_with_no_value": {"0": "In r²SCAN an electron lies in the film, away from the guest, in most or all of the cells."}, "run_times": ["the guest's starting places, by geometry alone, 3 runs: 10 s each on 4 vCPUs (AMD EPYC).", "relaxations with a learned potential, and not DFT, 12 runs (117 atoms): 6 to 41 s each on one shared H100.", "relaxations at each charge, in r²SCAN at the searches' cutoff, in our DFT code, 3 runs (117 atoms): 495 to 725 s each on 8 vCPUs (AMD EPYC).", "single points in r²SCAN, then r²SCAN+rVV10, then PBEsol, with the search for lower states, in our DFT code, 6 runs (116 to 117 atoms): 46 to 160 s each on 8 vCPUs (AMD EPYC, Intel Xeon).", "single points in HSE06, then DD-PBE0, with the search for lower states, in our DFT code, 6 runs (116 to 117 atoms): 14 to 24 s each on one H200.", "relaxations of the film with the guest taken out, in r²SCAN at the searches' cutoff, in our DFT code, 3 runs (116 atoms): 53 to 64 s each on 4 vCPUs (AMD EPYC).", "the free atom in r²SCAN, in our DFT code (1 atoms): 24 s on 8 vCPUs (AMD EPYC).", "the free atom in r²SCAN+rVV10, in our DFT code (1 atoms): 30 s on 8 vCPUs (AMD EPYC).", "the free atom in PBEsol, in our DFT code (1 atoms): 10 s on 8 vCPUs (AMD EPYC).", "the free atom in HSE06, in our DFT code (1 atoms): 23 s on 8 vCPUs (AMD EPYC).", "the free atom in DD-PBE0, in our DFT code (1 atoms): 28 s on 8 vCPUs (AMD EPYC).", "the guest's own crystal, relaxed in r²SCAN, in our DFT code (1 atoms): 10 s on 8 vCPUs (AMD EPYC).", "the guest's own crystal, relaxed in r²SCAN+rVV10, in our DFT code (1 atoms): 10 s on 8 vCPUs (AMD EPYC).", "the guest's own crystal, relaxed in PBEsol, in our DFT code (1 atoms): 8 s on 8 vCPUs (AMD EPYC)."]}